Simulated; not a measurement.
{"formula": "Fe2SiS4", "space_group": "Pnma", "property": "electronic permittivity and Born charges", "method": {"name": "HSE06 perturbation theory, with the ions held, on the structure from r²SCAN, in its magnetic order", "program": "dft", "known_error": "In our tests of HSE06 on 15 magnetic insulators, beside four in which it gave no value or didn't finish, the electronic permittivity was typically 6% from the measured one, and no crystal's mean error was much over 10%, except in two compounds of Eu, whose values were 20 and 51% too high."}, "notes": ["The indices and the reflectance, at normal incidence, hold well below the gap and above the vibrations, and the polarisability is by Clausius and Mossotti's relation. A single permittivity is a mean over directions, and the single index and the reflectance follow from the mean electronic permittivity. The principal indices are listed lowest first, and the birefringence is their spread.", "Tensors have x along a and y in the plane of a and b, and a Born tensor is that of the atom at its site's listed position, with a row for each direction of the field. An element's sites are numbered in the structure's order.", "The structure's stability wasn't tested in HSE06.", "The remaining notes are on the crystal's structure and ground state.", "r²SCAN's large moments can open a gap in a chalcogenide or pnictide of Fe, Co or Ni that is really a metal, as FeSe is, though a real gap may also be over twice as wide.", "r²SCAN can choose the wrong magnetic order, or give one to a crystal that really has none."], "caution": "Some of these results are doubtful; see the notes after them.", "values": {"electronic_permittivity": 6.39, "refractive_index": 2.53, "principal_refractive_indices": [2.469, 2.525, 2.591], "birefringence": 0.121, "reflectance_below_the_gap": 0.188, "electronic_polarisability_Å3_per_formula_unit": 19.5, "electronic_permittivity_tensor": [[6.1, 0, 0], [0, 6.37, 0], [0, 0, 6.71]], "born_charges_e": [{"site": "Fe1", "mean": 2.08, "tensor": [[1.74, -0.53, 0.08], [-0.44, 2.33, -0.11], [-0.01, 0, 2.17]]}, {"site": "Fe2", "mean": 2.37, "tensor": [[2.56, 0, 0.24], [0, 2.36, 0], [0.08, 0, 2.19]]}, {"site": "Si", "mean": 2.86, "tensor": [[2.3, 0, -0.02], [0, 2.7, 0], [-0.12, 0, 3.59]]}, {"site": "S1", "mean": -1.72, "tensor": [[-1.96, 0, 0.07], [0, -1.48, 0], [0.17, 0, -1.71]]}, {"site": "S2", "mean": -1.85, "tensor": [[-1.36, 0, 0.02], [0, -1.46, 0], [0, 0, -2.71]]}, {"site": "S3", "mean": -1.87, "tensor": [[-1.64, 0.32, 0.04], [0.39, -2.22, 0.09], [-0.06, 0.16, -1.76]]}]}, "structure": {"cell": {"a": 12.31, "b": 7.134, "c": 5.802}, "sites": [["Fe", "4a", 0, 0, 0], ["Fe", "4c", 0.2283, 0.25, 0.4886], ["Si", "4c", 0.4122, 0.25, 0.9092], ["S", "4c", 0.0717, 0.25, 0.7396], ["S", "4c", 0.4083, 0.25, 0.2741], ["S", "8d", 0.1661, 0.5144, 0.2518]], "relaxed_in": "r²SCAN", "starting_structure": "a measured one from the Crystallography Open Database"}, "ground_state": {"method": "r²SCAN", "program": "dft", "energy_above_hull_meV_per_atom": 37, "magnetic_order": "antiferromagnetic"}, "notes_on_the_results": {"notes": ["Where the gap without exact exchange is narrow or closed, as it is here, HSE06's electronic permittivity can be far off.", "The remaining notes are on the crystal's structure and ground state.", "Learned potentials relaxed some other structures of this formula and put them higher, and DFT didn't calculate them, so one may still be lower."]}, "run_times": {"this_property": ["HSE06 single point (28 atoms, 18 k-points, spin-polarised): 2.5 min on 16 vCPUs (Intel Xeon).", "HSE06 DFPT permittivity and Born charges with their ground state (28 atoms, 18 k-points, further k-points of its own for the field's response, spin-polarised): 62 min on 32 vCPUs (Intel Xeon).", "Together these used 34 vCPU-hours."]}}